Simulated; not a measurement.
{"formula": "AlO(OH)", "space_group": "Pnma", "property": "the elastic constants, and the bulk, shear and Young's moduli", "method": {"name": "small strains, starting from the crystal as relaxed in r²SCAN", "program": "our DFT code", "run_in": "r²SCAN", "as_run": ["Our DFT code strained the relaxed crystal, in r²SCAN."], "in_general": "The cell is strained slightly along each independent direction, its atoms are relaxed, and the elastic constants are read from the stresses, in the ground state's own method and magnetic order. The moduli are Hill's means for a dense polycrystal at 0 K. They say how a perfect crystal gives at first, and nothing of when it yields or breaks. Our DFT code, VASP or ABINIT gives the forces and stresses, and our own scripts fit the constants to them. Outside our DFT code they also relax the atoms, and they correct VASP's stress for its cutoff."}, "notes": ["Our DFT code strained the relaxed crystal, in r²SCAN."], "structure": {"cell": {"a": 9.417, "b": 2.843, "c": 4.398}, "sites": [["Al", "4c", 0.1443, 0.25, 0.0466], ["O", "4c", 0.3014, 0.25, 0.7901], ["O", "4c", 0.4462, 0.25, 0.3035], ["H", "4c", 0.4114, 0.25, 0.0899]], "relaxed_in": "r²SCAN", "starting_structure": "a measured one from the Crystallography Open Database"}, "values": {"bulk_modulus_in_GPa": 155, "shear_modulus_in_GPa": 121, "Young's_modulus_in_GPa": 289}, "notes_on_the_results": {"notes": ["Elastic constants in GPa (atoms relaxed under strains of about 1%, x along a and y in the plane of a and b): C₁₁ = 343, C₁₂ = 95.3, C₁₃ = 70.8, C₂₂ = 401, C₂₃ = 46.0, C₃₃ = 256, C₄₄ = 99.6, C₅₅ = 121, C₆₆ = 132.", "A polycrystal, by Hill's mean: bulk modulus 155 GPa, shear modulus 121 GPa, Young's modulus 289 GPa, Poisson's ratio 0.19."]}, "run_times": {"this_calculation": ["Our DFT code, r²SCAN relaxation in a fixed cell for the elastic constants, 6 runs (16 atoms, 160 k-points): from 6 s (2 steps) to 14 s (5 steps) on 16 vCPUs, summing to 61 s.", "Our DFT code, r²SCAN relaxation in a fixed cell for the elastic constants (16 atoms, 160 k-points, 5 steps): 3 s on one H100 GPU.", "Together these used 16 vCPU-minutes and 3 s of an H100."]}}